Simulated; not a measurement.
{"formula": "Cs2TlPu3O12", "space_group": "C2/m", "property": "orbital make-up of the electronic states", "method": {"name": "r²SCAN+U (U = 1 eV on Pu), with Löwdin's projections of the states", "program": "dft", "known_error": "We haven't tested it with a U on an f shell, and without a U another choice of orbitals often changes a share by 10 to 60% of itself, and typically moves a centre by 0.1 eV, or by 0.3 for an early metal's d and 0.7 for a metal's p."}, "notes": ["The DFT code projects the states on free atoms' orbitals, made orthogonal by Löwdin's method, and our own script averages over energy, so counts and shares are approximate.", "A shell's centre is the mean energy of the middle 80% of its filled states, over all its element's atoms, and its marks are the means around their 10% and 90% points. Its count includes its share of the bonds, so a formally empty shell has one too.", "What a shell has below the lowest energy that is counted, as in the 2s bands of N, O and F, is left out, so its count can be short.", "Energies are from the valence-band top, and states are counted down to −12 eV, or −17 for Cs 5p and Tl 6s. A shell may have gaps between its marks, so its centre is a mean and needn't be a level. Weight in a distant band can pull a mark far out, and the centre too.", "The U lowers the filled states of the shell that it acts on and raises the empty ones, so these figures depend on its size.", "In reality the 5f states of Pu are much changed by spin–orbit coupling and by correlation, which are left out, so their figures are only a rough guide.", "The shares of the highest filled and the lowest empty state are means over any states that are degenerate with them. Those within 0.3 eV can differ, since a flatter band nearby can outweigh that state.", "The rest of the states lies in shells that aren't named, such as most elements' outer s, or in no orbital, as between the atoms. Most metals' empty p shells aren't projected on, so their neighbours' counts and shares take in part of that weight.", "The empty d shell of Cs isn't projected on, so the other atoms' shares take in part of that weight.", "The d shell of Pu is wide enough to take in part of the neighbours' states, so its weight in the filled states can be too high.", "These states are calculated without spin–orbit coupling, which would split Cs 5p and Tl 6p.", "The remaining notes are on the crystal's structure and ground state.", "r²SCAN+U can choose the wrong magnetic order, or give one to a crystal that really has none.", "With a U, an order of the f orbitals can distort a crystal far more than it really does."], "caution": "The crystal's structure or ground state is in some doubt; see the notes after the results.", "structure": {"cell": {"a": 12.531, "b": 7.957, "c": 7.736, "beta": 122.46}, "sites": [["Cs", "4i", 0.367, 0, 0.6133], ["Tl", "2a", 0, 0, 0], ["Pu", "2c", 0, 0, 0.5], ["Pu", "4e", 0.25, 0.25, 0], ["O", "4i", 0.0724, 0, 0.3003], ["O", "4i", 0.2313, 0, 0.0889], ["O", "8j", 0.1111, 0.311, 0.9957], ["O", "8j", 0.1231, 0.1713, 0.6577]], "relaxed_in": "r²SCAN+U (U = 1 eV on Pu)", "starting_structure": "a calculated one from the Alexandria database"}, "values": {"filled_shells": {"Cs 5p": {"electrons_per_atom": 5.9, "centre_eV": -7.04, "lower_mark_eV": -7.2, "upper_mark_eV": -6.5}, "Tl 6s": {"electrons_per_atom": 0.9, "centre_eV": -5.19, "lower_mark_eV": -7.6, "upper_mark_eV": -2.5}, "Tl 6p": {"electrons_per_atom": 0.6, "centre_eV": -3.4, "lower_mark_eV": -4.8, "upper_mark_eV": -1.5}, "Pu 6d": {"electrons_per_atom": 1.6, "centre_eV": -3.94, "lower_mark_eV": -5.6, "upper_mark_eV": -2.5}, "Pu 5f": {"electrons_per_atom": 4.8, "centre_eV": -2.32, "lower_mark_eV": -3.8, "upper_mark_eV": -0.8}, "O 2p": {"electrons_per_atom": 4.5, "centre_eV": -2.84, "lower_mark_eV": -4.5, "upper_mark_eV": -1.1}}, "shares_within_0.3_eV_of_the_valence_band_top_percent": {"Pu 5f": 55, "O 2p": 40, "the rest": 5}, "shares_within_0.3_eV_of_the_conduction_band_bottom_percent": {"Pu 5f": 78, "O 2p": 13, "Tl 6s": 4, "Pu 6d": 1, "the rest": 4}, "shares_of_the_highest_filled_state_percent": {"Pu 5f": 53, "O 2p": 42, "the rest": 4}, "shares_of_the_lowest_empty_state_percent": {"Pu 5f": 77, "O 2p": 9, "Tl 6s": 7, "the rest": 7}, "other_spins_edge_below_the_valence_band_top_eV": 0.71, "other_spins_edge_above_the_conduction_band_bottom_eV": 0.43, "top_and_bottom_have_opposite_spins": false}, "ground_state": {"method": "r²SCAN+U", "program": "dft", "energy_above_hull_meV_per_atom": 44, "magnetic_order": "ferromagnetic", "kind_of_order_is_decided_in_this_method": false}, "notes_on_the_results": {"notes": ["The highest energy at which Cs 5p holds most of the states is −6.87 eV, and the next band begins 0.60 eV above that.", "The remaining notes are on the crystal's structure and ground state.", "The crystal's relaxation moved far from the starting structure.", "The crystal's relaxation began in space group R-3m with 18 atoms in the primitive cell, and didn't keep that symmetry.", "The ground state's moments on plutonium are the spins alone, without the orbital moments that spin–orbit coupling brings. The real moments on plutonium, and their order, may be quite different, or they may vanish.", "The magnetic order is undecided, since the lowest states are too close to rank with confidence.", "The gap depends on the order: in r²SCAN+U and on the same k-points, another state, with opposed spins and no net moment, has a gap that is 0.19 eV wider.", "The electrons with a U may settle in several states, and this is the lowest that a search found in this cell."]}, "run_times": {"this_property": ["r²SCAN+U single point with density of states (18 atoms, 5×5×5 k-mesh, 9×9×9 k-mesh for the density of states, spin-polarised): 3.1 min on 16 vCPUs (Intel Xeon)."]}}